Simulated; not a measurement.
{"formula": "La7Mg3Rh2", "space_group": "Cm", "property": "electric field gradients and quadrupole couplings", "method": {"name": "r²SCAN", "program": "dft", "known_error": "In our tests on 74 crystals, 83 quadrupole couplings of various elements lay typically 10% from the measured ones, and within 25% four times in five, though small ones can be far off."}, "notes": ["The gradients are for atoms at rest. Vzz is the tensor's principal value of largest size. A coupling is the size of eQVzz/h, for the isotope's tabulated quadrupole moment Q (Stone, IAEA, INDC(NDS)-0833, 2021). A site's number counts its element's sites in the structure's order."], "caution": "Some of these results are doubtful; see the notes after them.", "values": {"sites": {"La1": {"Vzz_1e21_V_per_m2": -7.47, "asymmetry": 0.29, "Vzz_axis": "at 64° to its shortest bond (to Rh)", "isotope": "139La", "quadrupole_coupling_size_MHz": 37.2, "highest_NQR_line_MHz": 7.91}, "La2": {"Vzz_1e21_V_per_m2": 3.23, "asymmetry": 0.63, "Vzz_axis": "at 36° to its shortest bond (to Rh)", "isotope": "139La", "quadrupole_coupling_size_MHz": 16.1, "highest_NQR_line_MHz": 3.3}, "La3": {"Vzz_1e21_V_per_m2": -2.9, "asymmetry": 0.97, "Vzz_axis": "towards a neighbouring Rh", "isotope": "139La", "quadrupole_coupling_size_MHz": 14.5, "highest_NQR_line_MHz": 2.79}, "La4": {"Vzz_1e21_V_per_m2": 9.39, "asymmetry": 0.71, "Vzz_axis": "at 89° to its shortest bond (to Mg)", "isotope": "139La", "quadrupole_coupling_size_MHz": 46.8, "highest_NQR_line_MHz": 9.48}, "La5": {"Vzz_1e21_V_per_m2": 2.43, "asymmetry": 0.47, "Vzz_axis": "at 77° to its shortest bond (to Rh)", "isotope": "139La", "quadrupole_coupling_size_MHz": 12.1, "highest_NQR_line_MHz": 2.53}, "La6": {"Vzz_1e21_V_per_m2": -6.94, "asymmetry": 0.05, "Vzz_axis": "at 40° to its shortest bond (to Mg)", "isotope": "139La", "quadrupole_coupling_size_MHz": 34.6, "highest_NQR_line_MHz": 7.41}, "La7": {"Vzz_1e21_V_per_m2": 5.03, "asymmetry": 0.53, "Vzz_axis": "towards a neighbouring Rh", "isotope": "139La", "quadrupole_coupling_size_MHz": 25.0, "highest_NQR_line_MHz": 5.21}, "La8": {"Vzz_1e21_V_per_m2": 6.64, "asymmetry": 0.4, "Vzz_axis": "at 35° to its shortest bond (to Rh)", "isotope": "139La", "quadrupole_coupling_size_MHz": 33.1, "highest_NQR_line_MHz": 6.97}, "La9": {"Vzz_1e21_V_per_m2": 3.2, "asymmetry": 0.93, "Vzz_axis": "at 56° to its shortest bond (to Rh)", "isotope": "139La", "quadrupole_coupling_size_MHz": 15.9, "highest_NQR_line_MHz": 3.09}, "La10": {"Vzz_1e21_V_per_m2": 4.12, "asymmetry": 0.59, "Vzz_axis": "at 73° to its shortest bond (to Rh)", "isotope": "139La", "quadrupole_coupling_size_MHz": 20.5, "highest_NQR_line_MHz": 4.24}, "Mg1": {"Vzz_1e21_V_per_m2": 0.7, "asymmetry": 0.14, "isotope": "25Mg", "quadrupole_coupling_size_MHz": 3.39, "highest_NQR_line_MHz": 1.01}, "Mg2": {"Vzz_1e21_V_per_m2": -0.23, "asymmetry": 0.46, "isotope": "25Mg", "quadrupole_coupling_size_MHz": 1.12, "highest_NQR_line_MHz": 0.325}, "Mg3": {"Vzz_1e21_V_per_m2": -0.58, "asymmetry": 0.64, "isotope": "25Mg", "quadrupole_coupling_size_MHz": 2.81, "highest_NQR_line_MHz": 0.79}, "Mg4": {"Vzz_1e21_V_per_m2": 0.57, "asymmetry": 0.28, "isotope": "25Mg", "quadrupole_coupling_size_MHz": 2.75, "highest_NQR_line_MHz": 0.813}, "Rh1": {"Vzz_1e21_V_per_m2": 8.82, "asymmetry": 0.54}, "Rh2": {"Vzz_1e21_V_per_m2": 9.39, "asymmetry": 0.15}, "Rh3": {"Vzz_1e21_V_per_m2": 8.53, "asymmetry": 0.38}}}, "structure": {"cell": {"a": 17.402, "b": 10.07, "c": 10.079, "beta": 125.22}, "sites": [["La", "2a", 0, 0, 0], ["La", "2a", 0.0032, 0, 0.384], ["La", "2a", 0.1547, 0, 0.842], ["La", "2a", 0.424, 0, 0.6081], ["La", "2a", 0.5406, 0, 0.2494], ["La", "2a", 0.7697, 0, 0.9422], ["La", "4b", 0.0979, 0.3119, 0.9725], ["La", "4b", 0.1942, 0.1915, 0.3888], ["La", "4b", 0.3437, 0.1924, 0.8488], ["La", "4b", 0.35, 0.188, 0.2337], ["Mg", "2a", 0.767, 0, 0.6145], ["Mg", "2a", 0.7701, 0, 0.3024], ["Mg", "4b", 0.0975, 0.3115, 0.6023], ["Mg", "4b", 0.4263, 0.3438, 0.6144], ["Rh", "2a", 0.211, 0, 0.6165], ["Rh", "2a", 0.2082, 0, 0.1751], ["Rh", "4b", 0.4893, 0.2781, 0.1741]], "relaxed_in": "r²SCAN", "starting_structure": "a guess, made by putting other elements into another crystal's structure, and relaxing or resizing it with learned potentials"}, "ground_state": {"method": "r²SCAN", "program": "dft", "energy_above_hull_meV_per_atom": 8, "magnetic_order": "none"}, "notes_on_the_results": {"notes": ["At Mg1, Mg2, Mg3, Mg4, Rh1, Rh2 and Rh3, a coarser mesh of k-points may change the gradient by up to a quarter, or by 0.04 × 10²¹ V/m² where it is small.", "Where the asymmetry is near 1, Vzz's sign and axis say little."]}, "run_times": {"this_property": ["r²SCAN single point with electric field gradients, 2 runs (24 atoms): 56 s (5×5×5 k-mesh) and 2.0 min (300 k-points) on 16 vCPUs (AMD EPYC)."]}}